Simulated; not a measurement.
{"formula": "CsPbI2Cl", "space_group": "P4/mmm", "property": "refractive index and optical absorption", "method": {"name": "r²SCAN+rVV10 by independent particles, moved to HSE06's gap, without excitons, local fields, phonons or spin–orbit coupling", "program": "dft", "known_error": "In our tests on 54 crystals with direct gaps over 1.2 eV, it missed the refractive index measured below the gap by 3% on average, while Abbe numbers were about a quarter too high, and absorption near the edge was often only half the measured."}, "notes": ["If p, d or f levels of Pb and I form a band edge, spin–orbit coupling mixes them, which can shrink the spread between polarisations.", "The onsets share the error of HSE06's gap. In our tests on 56 compounds of Tl, Pb or Bi, HSE06 without spin–orbit coupling missed the measured gap by 0.5 eV on average, and was usually too wide.", "If this is a halide perovskite, its gap with the coupling is far too narrow: in our tests by 0.5 eV with germanium, and in static cubic cells by 1.1 to 2.1 with tin and 1.5 with lead.", "The remaining notes are on the crystal's structure and ground state.", "Without spin–orbit coupling, the gap in r²SCAN+rVV10 of a compound of Pb, Bi or Po can be far wider than the real one, as it is in PbTe and Bi₂Te₃.", "With spin–orbit coupling a gap in r²SCAN+rVV10 is usually too narrow, so it needn't be nearer the real one than the gap without."], "caution": "Some of these results are doubtful; see the notes after them.", "values": {"refractive_index_at_long_wavelengths": 2.2, "electronic_permittivity": 4.85, "refractive_index_at_589_nm": 2.54, "refractive_index_at_589_nm_by_polarisation": {"across c": 2.73, "along c": 2.12}, "birefringence_at_long_wavelengths": 0.308, "birefringence_at_589_nm": 0.612, "abbe_number": null, "onset_of_direct_absorption_at_1_per_μm_eV": 1.91, "onset_above_band_gap_eV": 0.04, "onset_of_direct_absorption_at_10_per_μm_eV": 2.68, "direct_absorption_at_589_nm_per_μm": 2.8, "efficiency_of_an_ideal_solar_cell_0.5_μm_thick_by_direct_absorption_percent": 23.7}, "structure": {"cell": {"a": 6.31, "c": 5.592}, "sites": [["Cs", "1a", 0, 0, 0], ["Pb", "1d", 0.5, 0.5, 0.5], ["I", "2e", 0, 0.5, 0.5], ["Cl", "1c", 0.5, 0.5, 0]], "relaxed_in": "r²SCAN+rVV10", "starting_structure": "a calculated one from the Alexandria database"}, "ground_state": {"method": "r²SCAN+rVV10", "program": "dft", "energy_above_hull_meV_per_atom": 56, "magnetic_order": "none"}, "notes_on_the_results": {"notes": ["Every transition is moved up by 0.23 eV, which makes the least direct gap 1.87 eV, as in HSE06. That is also its band gap.", "The transition across r²SCAN+rVV10's least direct gap, at A, is allowed: its Kane energy 2|p|²/m is 8.30 eV, as a mean over polarisations (12 across c and 0.00 along c). That is summed over the 2 transitions within about 0.03 eV of the lowest.", "Some polarisation reaches 1 per μm at 1.89 eV, and at 2.46 eV all of them do, a spread of 0.56 eV. By axis, it is first reached at 1.89 eV across c and 2.46 eV along c.", "Up to 9 eV, the mean ε₂, smoothed by 0.1 eV, has peaks of 5.5 at 3.8 eV and 4.3 at 7.2 eV.", "Light of 589 nm lies above the direct gap, so the index there is the real part of a complex one, which we haven't tested and which can change fast with the wavelength. The mean index rises by 0.1559 from 656 to 486 nm, for an Abbe number of 9.9, which doesn't count, since the crystal absorbs at or near those wavelengths.", "Sunlight (AM1.5G) offers 17.8 mA/cm² above the band gap of 1.87 eV, of which a film 500 nm thick on a mirror, with no reflection at its front, absorbs 16.4. With only the radiative loss of a perfect absorber with that gap, a film's efficiency would be 23.7%.", "Spin–orbit coupling, which is left out, narrows the least direct gap by 1.18 eV, and may move the onsets by as much. The absorption at 589 nm could then be much stronger. A solar cell's efficiency could be far from this one."]}, "run_times": {"this_property": ["HSE06 single point with band energies (5 atoms, 54 k-points, bands at 2 k-points): 7 s on 16 vCPUs (AMD EPYC).", "r²SCAN+rVV10 single point with independent-particle optics (5 atoms, 5×5×5 k-mesh, 70 bands, k·p interpolation between the k-points): 44 s on 4 vCPUs (Intel Xeon).", "r²SCAN+rVV10 single point with independent-particle optics (5 atoms, 5×5×5 k-mesh, 1 k-point for the optics, 13 empty bands): 26 s on 4 vCPUs (Intel Xeon).", "Together these used 6.5 vCPU-minutes."]}}